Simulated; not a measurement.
{"formula": "CsZnPdF5", "space_group": "Imma", "property": "refractive index and optical absorption", "method": {"name": "r²SCAN by independent particles, moved to HSE06's gap, without excitons, local fields, phonons or spin–orbit coupling", "program": "dft", "known_error": "In our tests on 54 crystals with direct gaps over 1.2 eV, it missed the refractive index measured below the gap by 3% on average, while Abbe numbers were about a quarter too high, and absorption near the edge was often only half the measured."}, "notes": ["If this gap lies between the filled and the empty d levels of Pd, excitations within that shell can absorb light far below it.", "The onsets share the error of HSE06's gap. We have no test on such crystals, and in our tests on nine compounds of Pd, Pt or Ir without moments, none an oxide, fluoride or chloride, HSE06 missed the measured gap by 0.3 eV on average, either way.", "Coordinates of k are in the reciprocal axes of the conventional cell."], "caution": "Some of these results are doubtful; see the notes after them.", "structure": {"cell": {"a": 6.498, "b": 7.574, "c": 10.629}, "sites": [["Cs", "4e", 0, 0.25, 0.6155], ["Zn", "4a", 0, 0, 0], ["Pd", "4c", 0.25, 0.25, 0.25], ["F", "4e", 0, 0.25, 0.9318], ["F", "16j", 0.2311, 0.065, 0.12]], "relaxed_in": "r²SCAN", "starting_structure": "a calculated one, made by putting other elements into a structure from the Materials Project or the Crystallography Open Database and relaxing it with the learned potential PET-OMat"}, "values": {"refractive_index_at_long_wavelengths": 1.62, "electronic_permittivity": 2.63, "refractive_index_at_589_nm": 1.64, "refractive_index_at_589_nm_by_polarisation": {"along a": 1.61, "along b": 1.66, "along c": 1.66}, "birefringence_at_long_wavelengths": 0.049, "birefringence_at_589_nm": 0.058, "abbe_number": 35, "onset_of_direct_absorption_at_1_per_μm_eV": 3.28, "onset_above_band_gap_eV": 0.36, "onset_of_direct_absorption_at_10_per_μm_eV": 5.49, "direct_absorption_at_589_nm_per_μm": 0, "efficiency_of_an_ideal_solar_cell_0.5_μm_thick_by_direct_absorption_percent": 1.8}, "ground_state": {"method": "r²SCAN", "program": "dft", "energy_above_hull_meV_per_atom": 0, "magnetic_order": "none"}, "notes_on_the_results": {"notes": ["Every transition is moved up by 1.82 eV, which makes the least direct gap 3.02 eV, as in HSE06. The band gap in HSE06 is 2.92 eV, and without phonons nothing is absorbed between the two.", "The transition across r²SCAN's least direct gap, at the zone-boundary point k = (0, 0, 1), is forbidden or nearly so: its Kane energy 2|p|²/m is under 0.01 eV. No transition at that point up to 3.0 eV higher has a mean Kane energy of 1 eV.", "Some polarisation reaches 1 per μm at 3.20 eV, but from 3.63 to 4.09 eV none does, and only at 4.40 eV do they all. By axis, it is first reached at 4.40 eV along a, 3.23 eV along b and 3.20 eV along c. In between, the strongest absorption falls back to 0.40 per μm, at 3.98 eV.", "Up to 10 eV, the mean ε₂, smoothed by 0.1 eV, has 5 peaks, of which the lowest in energy and the most prominent are 0.29 at 4.5 eV, 0.76 at 6.2 eV, 4.8 at 7.4 eV and 1.7 at 8.7 eV.", "Sunlight (AM1.5G) offers 2.3 mA/cm² above the band gap of 2.92 eV, of which a film 500 nm thick on a mirror, with no reflection at its front, absorbs 0.8 by direct transitions. With only the radiative loss of a perfect absorber with that gap, a film's efficiency would be 1.8%. That is as uncertain as the absorption near the edge.", "The shift exceeds the gap that it corrects, so the strength of the absorption near the edge is uncertain.", "A weaker band lies below the main absorption, and the onset at 1 per μm may be either's.", "The remaining notes are on the crystal's structure and ground state.", "In our tests on compounds of Rh, Ir, Pd, Pt or Au with oxygen or a halogen, so narrow a gap in r²SCAN was typically 45 to 65% narrower than HSE06's, which may itself be too wide."]}, "run_times": {"this_property": ["HSE06 single point with band energies (16 atoms, 75 k-points, bands at 7 k-points): 30 s on 16 vCPUs (AMD EPYC).", "r²SCAN single point with independent-particle optics (16 atoms, 72 k-points, 36-point k-mesh for the optics, 138 bands, k·p interpolation between the k-points): 49 s on 4 vCPUs (AMD EPYC).", "r²SCAN single point with independent-particle optics (16 atoms, 72 k-points, 1 k-point for the optics, 32 empty bands): 18 s on 4 vCPUs (AMD EPYC).", "Together these used 12 vCPU-minutes."]}}